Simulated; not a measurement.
{"what": "Modifying a surface, as before an etch: added S, on bare Rh(111)", "coverage": "1 S atom in the cell, which is 1.3 per nm², or 1/12 for each (1×1) cell of the unreconstructed face", "series": "The coverage changes, through 1, 3, 4, 6, 9 and 12 in the cell.", "method": "Plane-wave PAW DFT in our DFT code, with a smooth cutoff centred on 570 eV, a shifted 4×4 mesh, a dipole correction, and Gaussian smearing of 0.2 eV, extrapolated to zero. Slabs and gases were relaxed in r²SCAN+rVV10. RPBE and rev-vdW-DF2 are single points on the r²SCAN+rVV10 structures and lattice, and of those only rev-vdW-DF2 has dispersion. The cell keeps the untreated lattice, so a modified layer can be strained. Energies have no zero-point, thermal or spin–orbit terms, and none is a barrier. Each slab's energy had a search for lower electronic states, spin-polarised ones included. Each gas is the lowest of a few shapes, in each functional's own lowest spin, which needn't be the measured ground state.", "starting_surface": "Rh₆₀, over 74.6 Å². The slab was cut from the bulk crystal, with 5 atomic layers. The lowest 2 are held at the bulk's places.", "search": "Basin hopping with short anneals, on the learned potentials PET-MAD-XS and PET-MAD-S (1.6), which have no spin, tried 6,655 structures, with the added atoms on the surface, in its bonds and beneath it. The lowest structures with other added elements were also tried here, first on a learned potential. The surface's own atoms could move, but none was added or lost. A structure didn't count if a molecule had come off, if two like added atoms had bonded, if one lay among the held atoms, or if it stood over 6 Å above the starting top. DFT calculated 4 of them and relaxed 3, with PET-MAD-S choosing the optimiser's steps. The lowest in this cell needn't be the real surface's form, nor one that it can reach.", "known_errors": "This kind's check against measurements passed for structures, and missed for energies and levels. In r²SCAN+rVV10, 25 bond lengths of adatoms on metals, Si and Ge were off by a mean 1.3% (0.03 Å), and the commonest site was right in all 30 layers, though for I on Ni(100) the lowest structure was a rebuilt one, and not the measured overlayer. It overbound H, O, Cl and I on metals by a mean 12% of the bond to the free atom (0.41 eV in 14 cases, against a mark of 8%), and by 28% in the four with a halogen. On those 14, rev-vdW-DF2 erred by 12% and RPBE by 5%. They take the lowest calculated coverage, which can be below the measured one. In r²SCAN+rVV10, eight changes of a work function, ionisation energy or electron affinity were off by a mean 38% (0.51 eV, against a mark of 25%), and 11 of 12 measured signs were right. The largest error was 87% (2.6 eV), for O on diamond, where the search found a rebuilt layer that the real surface needn't have. Against nine measured enthalpies of reactions among main-group gases, the bare electronic energies were off by a mean 2% (0.16 eV) in r²SCAN+rVV10, 8% in RPBE, 5% in rev-vdW-DF2 and 2% in HSE06. Against four of tungsten's fluorides, which also lack spin–orbit coupling, r²SCAN+rVV10 overbound by a mean 7% (0.9 eV). Removal energies haven't been checked against measurements, and aren't etch rates. They can jump by several eV between coverages, with how well the hole heals. Of about 1,600 whose remaining atoms another calculation also reached, a fifth were over 10% lower with the rest in its lowest known form. RPBE's removal energies can be far below the others'. In one test each on Si, TiN and HfO₂, relaxing the slabs in RPBE at its own volume raised them by 1, 5 and 19% (up to 0.65 eV), which closed under a fifth of that difference. A second search, twice as hard and from another seed, ended over 0.05 eV a cell above or below the first in 3 of 78 plain overlayers, and in 33 of 76 rebuilt layers. Those 33 differed by a median 3% of the mean reaction energy (0.04 eV), and four by over 10%. On the same structures and one k-point, VASP differed from our DFT code by a mean 0.7% in both 173 reaction energies (0.01 eV) and 100 removal energies (0.03 eV).", "doubts": ["Some of these results are doubtful; see the notes after them."], "lowest_structure_in_r²SCAN+rVV10": "The added atoms lie on the surface, and break none of its back bonds.", "reaction_energies_eV (negative is downhill)": [{"reaction": "1/2 S₂(g) → S(surface)", "mean_from_the_starting_surface": {"r²SCAN+rVV10": -3.33, "RPBE": -2.61, "rev-vdW-DF2": -3.16}, "methods_on_its_sign": "they agree"}, {"reaction": "S(g) → S(surface)", "mean_from_the_starting_surface": {"r²SCAN+rVV10": -5.75, "RPBE": -4.95, "rev-vdW-DF2": -5.62}, "methods_on_its_sign": "they agree"}, {"reaction": "H₂S(g) → S(surface) + H₂(g)", "mean_from_the_starting_surface": {"r²SCAN+rVV10": -2.51, "RPBE": -1.84, "rev-vdW-DF2": -2.39}, "methods_on_its_sign": "they agree"}], "taking_off_an_atom": {"about": "The energy to take one atom of the surface into the gas, alone or with ligands from within 5 Å. PET-MAD-S ranked up to 12 unlike atoms that have enough within that reach, mostly with only their own and the nearest others, and DFT relaxed what the easiest of those left behind. That had no further search, so each value is an upper bound on its reaction's energy in this cell. A lone atom was taken from a modified site. Bonds and moves are net changes, since a like atom can drop into the hole. Only these products were tried.", "from_this_surface": [{"leaves_as": "Rh(g)", "its_unpaired_electrons_in_r²SCAN+rVV10": 3, "energy_eV": {"r²SCAN+rVV10": 7.57, "RPBE": 6.51, "rev-vdW-DF2": 7.76}, "methods_on_the_sign": "they agree", "bonds_cut": {"Rh–Rh": 9, "Rh–S": 1}, "net_bonds_gained_by_the_rest": {"Rh–S": 1}, "atoms_tried": 1, "largest_move_of_the_rest_Å": 1.17, "doubts": ["Some of these results are doubtful; see the notes after them."], "notes_on_the_results": {"doubts": ["It's magnetic in r²SCAN+rVV10 (9.9 μB over all atoms) but hardly or not at all in RPBE, so that may be r²SCAN's known excess of magnetism.", "In r²SCAN+rVV10 the program warned of: unconfirmed state.", "In RPBE the program warned of: unconfirmed state.", "In rev-vdW-DF2 the program warned of: unconfirmed state."]}}], "from_the_starting_surface": [{"leaves_as": "Rh(g)", "its_unpaired_electrons_in_r²SCAN+rVV10": 3, "energy_eV": {"r²SCAN+rVV10": 7.18, "RPBE": 6.11, "rev-vdW-DF2": 7.41}, "methods_on_the_sign": "they agree", "bonds_cut": {"Rh–Rh": 9}, "atoms_tried": 1, "largest_move_of_the_rest_Å": 0.04, "doubts": ["Some of these results are doubtful; see the notes after them."], "notes_on_the_results": {"doubts": ["It's magnetic in r²SCAN+rVV10 (10.7 μB over all atoms) but hardly or not at all in RPBE, so that may be r²SCAN's known excess of magnetism.", "In r²SCAN+rVV10 the program warned of: unconfirmed state.", "In RPBE the program warned of: unconfirmed state.", "In rev-vdW-DF2 the program warned of: unconfirmed state."]}}]}, "the_modified_layer": {"about": "All in r²SCAN+rVV10, as means over each group. For the surface's own atoms, two numbers are the values before and after the modification. Bonds are judged by distance. A back bond joins two of the starting surface's atoms, other than H and terminal groups, and counts as broken once it's 25% longer or another atom has gone into it. ICOHP (more negative for a stronger covalent bond, and not a bond energy) and the bond order ICOBI come from our DFT code's own, still provisional projection, and compare only between bonds of the same elements. Bader's charges are left out where their basins are in doubt. Löwdin's depend on the projection, and show only trends.", "added_atoms": [{"atoms": "1 S, bonded to 3 Rh, in an fcc hollow", "height_over_those_Å": 1.59, "Bader_charge_e": -0.28, "Löwdin_charge_e": -0.1, "S–Rh": {"length_Å": 2.243, "ICOHP_eV": -3.41, "ICOBI": 0.57}}], "lowest_and_highest_added_atom_over_the_starting_top_Å": [1.67, 1.67], "mean_distance_to_the_nearest_like_added_atom_Å": {"S": 9.28}, "the_surface's_atoms": [{"atoms": "3 Rh, bonded to 1 S of the added atoms", "rise_Å": 0.08, "Bader_charge_e": [-0.05, 0.05], "change_of_Löwdin_charge_e": 0.07, "size_of_the_Hirshfeld_moment_μB": [0.26, 0.02], "back_bonds_an_atom": {"before": 9.0, "kept": 9.0}, "kept_back_bonds": {"to": "Rh", "length_Å": [2.668, 2.707], "ICOHP_eV": [-1.27, -1.12], "ICOBI": [0.255, 0.223]}}], "broken_back_bonds_in_the_cell": 0, "the_cell's_net_and_summed_absolute_moments_μB": {"before": [8.81, 10.3], "after": [4.27, 7.5], "note": "5.9 of that last sum lies on the held atoms at the slab's back, and not in the modified layer."}}, "levels_eV": {"work_function_before_and_after": {"r²SCAN+rVV10": [5.24, 5.28], "RPBE": [4.99, 5.01], "rev-vdW-DF2": [5.44, 5.42]}, "its_change": {"r²SCAN+rVV10": 0.04, "RPBE": 0.03, "rev-vdW-DF2": -0.03}}, "other_structures": {"others_that_r²SCAN+rVV10_relaxed_to_within_0.01_to_0.2_eV_a_cell": 1, "some_with_other_sites_or_bonds (which needn't be the next lowest)": [{"r²SCAN+rVV10_energy_above_this_one_eV_a_cell": 0.02, "added_atoms": "1 S bonded to 3 Rh, in an hcp hollow. Broken bonds of the surface's own: 0."}, {"r²SCAN+rVV10_energy_above_this_one_eV_a_cell": 0.75, "added_atoms": "1 S bonded to 3 Rh. Broken bonds of the surface's own: 21. New ones: 21."}]}, "structure": {"about": "Relaxed in r²SCAN+rVV10, in Cartesian Å, and without its 36 deepest atoms.", "cell": [[9.279, 0.0, 0.0], [-4.639, 8.036, 0.0], [0.0, 0.0, 28.0]], "added": ["S 4.64 2.68 12.37"], "others": ["Rh 3.85 1.31 10.78", "Rh 3.85 4.05 10.78", "Rh 6.23 2.68 10.78", "Rh -3.07 5.40 10.70", "Rh 1.57 8.00 10.70", "Rh 1.50 2.68 10.70", "Rh 1.55 0.00 10.69", "Rh -0.77 6.70 10.69", "Rh -0.77 4.02 10.69", "Rh 3.87 6.70 10.69", "Rh 8.50 1.34 10.69", "Rh 1.55 5.36 10.69", "Rh 5.41 4.01 8.55", "Rh 5.41 1.34 8.55", "Rh 3.10 2.68 8.55", "Rh 0.78 6.70 8.55", "Rh 0.77 1.34 8.55", "Rh 7.73 2.68 8.55", "Rh 3.09 5.36 8.55", "Rh 3.09 0.00 8.55", "Rh 0.77 4.01 8.55", "Rh 3.09 8.03 8.55", "Rh -3.86 6.69 8.55", "Rh -1.55 5.36 8.54"]}, "notes_on_the_results": {"doubts": ["It's magnetic in r²SCAN+rVV10 (7.5 μB over all atoms) but hardly or not at all in RPBE, so that may be r²SCAN's known excess of magnetism.", "Of the starting surface: It's magnetic in r²SCAN+rVV10 (10.3 μB over all atoms) but hardly or not at all in RPBE, so that may be r²SCAN's known excess of magnetism."]}, "run_times": ["r²SCAN+rVV10 relaxation of the starting surface in our DFT code, with other functionals' single points (60 atoms): 2,460 s on 16 vCPUs (AMD EPYC).", "r²SCAN+rVV10 relaxations of a gas in our DFT code, with other functionals' single points, 5 runs (1 to 3 atoms): 29 to 671 s each on 8 vCPUs (AMD EPYC).", "relaxations with the treatment undone, on the learned potential PET-MAD-S (1.6): 22 s on 32 vCPUs (Intel Xeon).", "r²SCAN+rVV10 relaxations of the surfaces that products leave behind, in our DFT code, with other functionals' single points, 2 runs (59 to 60 atoms): 1,596 to 2,578 s each on 32 vCPUs (AMD EPYC).", "basin hopping on the learned potentials PET-MAD-XS and PET-MAD-S (1.6), 2 runs (61 atoms): 578 to 645 s each on 16 vCPUs (Intel Xeon).", "r²SCAN+rVV10 relaxations of a coverage's candidates in our DFT code, with other functionals' single points (61 atoms): 6,199 s on 32 vCPUs (AMD EPYC).", "relaxations with a learned potential, and not DFT (61 atoms): 1 s on one shared H100."]}